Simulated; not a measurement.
{"formula": "LuCu2In", "space_group": "Fm-3m", "property": "phonon-limited electrical resistivity", "method": {"name": "Harmonic phonons and their coupling to the electrons by linear response in r²SCAN, without spin–orbit coupling, and then the Boltzmann equation, whose result our own script scales to the converged plasma energy", "program": "our DFT code", "known_error": "In our tests it gave 0.35 to 1.6 times the measured resistivities of 37 compounds, and typically 0.85 times."}, "notes": ["The mesh of phonons stands for a supercell 14 Å wide. The electrons' smearing of 0.4 eV, with which the phonons were calculated, can hide a weak charge-density wave. For the sums over the Fermi surface, the phonons and their coupling were interpolated onto a much denser mesh.", "The wire is a square one along an edge of the cubic cell, whose walls scatter every electron diffusely. Wires in other directions may differ: in our two tests on cubic metals, they gave up to 7% more in NiAl, and about twice as much in ReO₃.", "In our tests on 20 superconductors, λ in r²SCAN was typically 1.5 times the value inferred from experiment."], "caution": "Some of these results are doubtful; see the notes after them.", "values": {"resistivity_300K_microohm_cm": 14, "resistivity_rise_300K_percent_per_K": 0.35, "resistivity_77K_microohm_cm": 2.8, "resistivity_of_8nm_wire_along_best_of_three_axes_300K_microohm_cm": 26, "current_weighted_mean_free_path_300K_nm": 10, "drude_lifetime_300K_fs": 12, "electronic_thermal_conductivity_by_wiedemann_franz_300K_W_per_m_K": 52, "plasma_energy_eV": 5.3, "root_mean_square_fermi_speed_1e6_m_per_s": 0.73, "states_of_both_spins_at_fermi_level_per_eV_per_atom": 0.35, "electron_phonon_coupling_lambda": 0.32, "transport_electron_phonon_coupling": 0.35, "phonon_energy_below_which_half_of_the_transport_coupling_lies_meV": 10, "phonon_energy_below_which_half_of_the_resistivity_at_77K_lies_meV": 9.1}, "structure": {"cell": {"a": 6.492}, "sites": [["Lu", "4a", 0, 0, 0], ["Cu", "8c", 0.25, 0.25, 0.25], ["In", "4b", 0.5, 0.5, 0.5]], "relaxed_in": "r²SCAN", "starting_structure": "a measured one from the Crystallography Open Database"}, "ground_state": {"method": "r²SCAN", "program": "our DFT code", "energy_above_hull_meV_per_atom": 39, "magnetic_order": "none"}, "notes_on_the_results": {"notes": ["The density of states is averaged over much less than 0.1 eV, and a mean over that range differs from it.", "In μΩ cm, the resistivity is 1207 times the transport coupling, λ_tr, over the square of the plasma energy in eV, times 0.98 for how fully 300 K excites the phonons, and times 0.97 for the rest: the current favours the states that scatter least, and the bands change within kT of the Fermi level. The rise with temperature and the value at 77 K are by Ziman's formula, which at 77 K lay 10 to 80% above the full Boltzmann equation in our tests.", "The mean free path isn't scaled to the converged plasma energy, and its convergence with the mesh for the Fermi surface wasn't checked. With an eighth of the points on the mesh for the Fermi surface, the resistivity comes out within 1%, and the wire's differs by under 1%. The full mesh's density of states is within 3% of the converged one. The phonons' own mesh wasn't refined. The phonons were calculated directly at none of the wavevectors that would double the primitive cell, so an instability there could be missed.", "The remaining notes are on the crystal's structure and ground state.", "An estimate puts this formula's other structure higher. It rests on a stored DFT result in VASP's r²SCAN, shifted by a fit to the scale of our DFT code's r²SCAN. Only the shift depends on a structure that a learned potential relaxed."]}, "run_times": {"this_property": ["Our DFT code, r²SCAN single point (4 atoms, 5×5×5 k-mesh): 4 s on 4 vCPUs (Intel Xeon).", "Our DFT code, r²SCAN relaxation, 2 runs (4 atoms): 7 s (8×8×8 k-mesh, 3 steps) and 14 s (15×15×15 k-mesh, 2 steps) on 4 vCPUs (Intel Xeon).", "Our DFT code, r²SCAN DFPT electron–phonon coupling with its ground state, Boltzmann resistivity and Eliashberg equations (4 atoms, 9×9×9 k-mesh, 3×3×3 q-mesh, 22×22×22 fine k- and q-mesh): 6.1 min on 16 vCPUs (AMD EPYC).", "Together these used 99 vCPU-minutes."]}}